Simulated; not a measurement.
{"formula": "LaRhSb2", "space_group": "P4/nmm", "property": "band gap", "method": {"name": "HSE06, without phonons or spin–orbit coupling", "program": "dft", "known_error": "In our tests HSE06 closed several narrow gaps, of up to 0.3 eV, and an optical one of 0.75 eV. A zero can also be false where the real crystal has a lower symmetry."}, "notes": ["The run keeps the crystal's symmetry, so it could miss a gap that needs orbitals or charges to order.", "An atomic sphere holds only a third to three quarters of a 4d or 5d ion's spin.", "The remaining notes are on the crystal's structure and ground state.", "The magnetic orders were compared without spin–orbit coupling, which is strong on Rh, and can change which is lowest."], "caution": "The crystal's structure or ground state is in some doubt; see the notes after the results.", "structure": {"origin_choice": 2, "cell": {"a": 4.405, "c": 10.318}, "sites": [["La", "2c", 0.25, 0.25, 0.2519], ["Rh", "2a", 0.75, 0.25, 0], ["Sb", "2b", 0.75, 0.25, 0.5], ["Sb", "2c", 0.25, 0.25, 0.8603]], "relaxed_in": "r²SCAN+rVV10", "starting_structure": "a calculated one from the Alexandria database"}, "values": {"band_gap_eV": 0.0, "sizes_of_the_largest_moments_within_atomic_spheres_μB": {"Rh": 0.45}}, "ground_state": {"method": "r²SCAN+rVV10", "program": "dft", "energy_above_hull_meV_per_atom": 77, "band_gap_eV": 0.0, "band_gap_with_spin_orbit_eV": 0.0, "magnetic_order": "ferromagnetic", "kind_of_order_is_decided_in_this_method": false}, "notes_on_the_results": {"notes": ["Neither spin has a gap at the Fermi level in HSE06.", "The remaining notes are on the crystal's structure and ground state.", "The magnetic order is undecided, since the lowest states are too close to rank with confidence. DFT often gives a metal weak moments that the real one lacks, so this one's may not be real."]}, "run_times": {"this_property": ["HSE06 single point with band energies (8 atoms, 72 k-points, bands at 11 k-points, spin-polarised): 54 s on 16 vCPUs (AMD EPYC).", "HSE06 single point (8 atoms, 72 k-points, spin-polarised): 39 s on 16 vCPUs (AMD EPYC).", "Together these used 25 vCPU-minutes."]}}